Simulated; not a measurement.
{"formula": "KAc(SeO3)2", "space_group": "R-3", "property": "orbital make-up of the electronic states", "method": {"name": "r²SCAN, with Löwdin's projections of the states", "program": "our DFT code", "known_error": "In our tests on 61 crystals, our DFT code and VASP agreed within 0.05 eV on a centre and 1 point on a share nine times in ten, but another choice of orbitals often changes a share by 10 to 60% of itself, and typically moves a centre by 0.1 eV, or by 0.3 for an early metal's d and 0.7 for a metal's p."}, "notes": ["Our DFT code projects the states on free atoms' orbitals, made orthogonal by Löwdin's method, and our own script averages over energy, so counts and shares are approximate.", "A shell's centre is the mean energy of the middle 80% of its filled states, over all its element's atoms, and its marks are the means around their 10% and 90% points. Its count includes its share of the bonds, so a formally empty shell has one too.", "What a shell has below the lowest energy that is counted, as in the 2s bands of N, O and F, is left out, so its count can be short.", "Energies are from the valence-band top, and states are counted down to −12 eV, or −17 for K 3p. A shell may have gaps between its marks, so its centre is a mean and needn't be a level. Weight in a distant band can pull a mark far out, and the centre too.", "The shares of the highest filled and the lowest empty state are means over any states that are degenerate with them. Those within 0.3 eV can differ, since a flatter band nearby can outweigh that state.", "The rest of the states lies in shells that aren't named, such as most elements' outer s, or in no orbital, as between the atoms. Most metals' empty p shells aren't projected on, so their neighbours' counts and shares take in part of that weight.", "The d shell of Ac is wide enough to take in part of the neighbours' states, so its weight in the filled states can be too high.", "The f shell of Ac is empty in the free atom, so its count is mixed in from other states, and its weight in the filled states depends much on the projection.", "These states are calculated without spin–orbit coupling, which would split Se 4p.", "The remaining notes are on the crystal's structure and ground state.", "The gap in r²SCAN is typically 20 to 30% too narrow, by our tests."], "structure": {"cell": {"a": 5.737, "c": 19.369}, "sites": [["K", "3a", 0, 0, 0], ["Ac", "3b", 0, 0, 0.5], ["Se", "6c", 0, 0, 0.28], ["O", "18f", 0.0213, 0.2791, 0.2433]], "relaxed_in": "r²SCAN", "starting_structure": "a calculated one from the Alexandria database"}, "values": {"filled_shells": {"K 3p": {"electrons_per_atom": 6.0, "centre_eV": -12.03, "lower_mark_eV": -12.1, "upper_mark_eV": -11.9}, "Ac 6d": {"electrons_per_atom": 1.0, "centre_eV": -3.2, "lower_mark_eV": -6.9, "upper_mark_eV": -0.9}, "Ac 5f": {"electrons_per_atom": 0.4, "centre_eV": -2.52, "lower_mark_eV": -5.8, "upper_mark_eV": -0.6}, "Se 4p": {"electrons_per_atom": 2.1, "centre_eV": -4.79, "lower_mark_eV": -5.9, "upper_mark_eV": -1.5}, "O 2p": {"electrons_per_atom": 4.8, "centre_eV": -2.47, "lower_mark_eV": -5.4, "upper_mark_eV": -0.8}}, "shares_within_0.3_eV_of_the_valence_band_top_percent": {"O 2p": 72, "Se 4p": 11, "Ac 5f": 2, "Ac 6d": 2, "the rest": 14}, "shares_within_0.3_eV_of_the_conduction_band_bottom_percent": {"Se 4p": 42, "O 2p": 20, "Ac 6d": 11, "Ac 5f": 2, "the rest": 25}, "shares_of_the_highest_filled_state_percent": {"O 2p": 74, "Se 4p": 10, "Ac 5f": 3, "the rest": 13}, "shares_of_the_lowest_empty_state_percent": {"Se 4p": 40, "O 2p": 20, "Ac 6d": 12, "Ac 5f": 2, "the rest": 26}}, "ground_state": {"method": "r²SCAN", "program": "our DFT code", "energy_above_hull_meV_per_atom": 61, "magnetic_order": "none"}, "notes_on_the_results": {"notes": ["The highest energy at which K 3p holds most of the states is −11.90 eV, and the next band begins 1.20 eV above that."]}, "run_times": {"this_property": ["Our DFT code, r²SCAN single point with density of states (10 atoms, 5×5×5 k-mesh, 12×12×12 k-mesh for the density of states): 35 s on 16 vCPUs (Intel Xeon)."]}}